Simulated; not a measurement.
{"formula": "Li2TlPdBr6", "space_group": "P-1", "property": "band gap", "method": {"name": "HSE06, without phonons or spin–orbit coupling", "program": "dft", "known_error": "In our one test on a magnet of a 4d or 5d metal HSE06's gap was about 2 eV wider than the measured one, and in 44 magnetic insulators of 3d metals it missed by 0.7 eV on average."}, "notes": ["Whether the gap is direct is judged in the zone of the magnetic cell, which is twice as large as the crystal's primitive cell and folds its bands.", "Spin–orbit coupling, which is left out, may narrow this gap.", "In our tests on 202 insulators with thallium, it took 0.15 eV off the gap in the median, and up to 1.0.", "HSE06 with spin–orbit coupling isn't set up here for magnets.", "The remaining notes are on the crystal's structure and ground state.", "The ground state's two gaps alone don't show whether spin–orbit coupling has inverted the bands.", "r²SCAN+rVV10 can choose the wrong magnetic order, or give one to a crystal that really has none."], "structure": {"cell": {"a": 6.516, "b": 6.577, "c": 8.234, "alpha": 90.23, "beta": 68.28, "gamma": 62.37}, "sites": [["Li", "2i", 0.3507, 0.8353, 0.4942], ["Tl", "1a", 0, 0, 0], ["Pd", "1g", 0, 0.5, 0.5], ["Br", "2i", 0.1351, 0.7461, 0.3081], ["Br", "2i", 0.194, 0.553, 0.6953], ["Br", "2i", 0.4517, 0.1095, 0.2901]], "relaxed_in": "r²SCAN+rVV10", "starting_structure": "a calculated one from the Alexandria database"}, "values": {"band_gap_eV": 1.11, "gap_type": "indirect", "least_direct_gap_eV": 1.27, "band_gap_with_spin_orbit_eV": null, "sizes_of_the_largest_moments_within_atomic_spheres_μB": {"Pd": 0.5, "Br": 0.13}}, "ground_state": {"method": "r²SCAN+rVV10", "program": "dft", "energy_above_hull_meV_per_atom": 61, "band_gap_eV": 0.39, "band_gap_with_spin_orbit_eV": 0.37, "magnetic_order": "antiferromagnetic"}, "run_times": {"this_property": ["HSE06 single point with band energies (20 atoms, 18 k-points, bands at 6 k-points, spin-polarised): 5.3 min on 32 vCPUs (Intel Xeon)."]}}